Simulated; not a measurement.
{"formula": "ZnGaCr4S8", "space_group": "F-43m", "property": "electric field gradients and quadrupole couplings", "method": {"name": "r²SCAN", "program": "dft", "known_error": "In our tests on 74 crystals, none a known magnet or with a U, 83 quadrupole couplings lay typically 10% from the measured ones, but small ones can be far off, and in four salts with nearly degenerate d orbitals Fe's Mössbauer splittings were mostly 1.6 to 3 times too large."}, "notes": ["The gradients are for atoms at rest. Vzz is the tensor's principal value of largest size. A coupling is the size of eQVzz/h, for the isotope's tabulated quadrupole moment Q (Stone, IAEA, INDC(NDS)-0833, 2021). A site's number counts its element's sites in the structure's order.", "The gradients are those of the magnetic state, whose order, uneven filling of the orbitals or slight distortion can give a site a gradient or an asymmetry that the structure's symmetry forbids. Where it makes a site's atoms differ, the largest is given. An NQR line leaves out the hyperfine field of that order, which would split it.", "The remaining notes are on the crystal's structure and ground state.", "Without a U, r²SCAN can turn an insulating sulfide or selenide with moments into a metal, as r²SCAN did GaV₄S₈ in our tests, though most such metals had no gap in HSE06 either.", "r²SCAN can give a metal moments that are too large, or that the real one lacks, and can choose the wrong order."], "caution": "Some of these results are doubtful; see the notes after them.", "values": {"sites": {"Zn": {"Vzz_1e21_V_per_m2": 0.0}, "Ga": {"Vzz_1e21_V_per_m2": 0.0}, "Cr": {"Vzz_1e21_V_per_m2": -0.89, "asymmetry": 0.0, "isotope": "53Cr", "quadrupole_coupling_size_MHz": 3.21, "highest_NQR_line_MHz": 1.61}, "S1": {"Vzz_1e21_V_per_m2": 7.97, "asymmetry": 0.0, "Vzz_axis": "along ⟨111⟩ (towards a neighbouring Ga)", "isotope": "33S", "quadrupole_coupling_size_MHz": 13.4, "highest_NQR_line_MHz": 6.68}, "S2": {"Vzz_1e21_V_per_m2": 3.32, "asymmetry": 0.0, "Vzz_axis": "along ⟨111⟩ (towards a neighbouring Zn)", "isotope": "33S", "quadrupole_coupling_size_MHz": 5.57, "highest_NQR_line_MHz": 2.79}}}, "structure": {"cell": {"a": 10.022}, "sites": [["Zn", "4a", 0, 0, 0], ["Ga", "4c", 0.25, 0.25, 0.25], ["Cr", "16e", 0.6268, 0.6268, 0.6268], ["S", "16e", 0.3837, 0.3837, 0.3837], ["S", "16e", 0.866, 0.866, 0.866]], "relaxed_in": "r²SCAN", "starting_structure": "a guess, made by putting other elements into another crystal's structure, and relaxing or resizing it with learned potentials"}, "ground_state": {"method": "r²SCAN", "program": "dft", "energy_above_hull_meV_per_atom": 17, "magnetic_order": "ferromagnetic"}, "notes_on_the_results": {"notes": ["By Löwdin's projections, S1's p orbital along the axis of Vzz holds 1.43 electrons, and the two across it 1.63 each on average; S2's p orbital along the axis of Vzz holds 1.62 electrons, and the two across it 1.62 each on average. These counts move charge from anions to cations, so they compare only between sites with like neighbours, and to about 0.03 electron. In our tests such counts followed large changes of a gradient, but not always those of about 10%.", "At Cr, a coarser mesh of k-points may change the gradient by up to a quarter, or by 0.04 × 10²¹ V/m² where it is small.", "The remaining notes are on the crystal's structure and ground state.", "The ground state's Fermi level lies about 1.3 eV above a gap of about 0.4 eV, with 1 electron between them for every 14 atoms."]}, "run_times": {"this_property": ["r²SCAN single point with electric field gradients (14 atoms, 9×9×9 k-mesh, spin-polarised): 32 s on 16 vCPUs (AMD EPYC).", "r²SCAN single point with electric field gradients (14 atoms, 7×7×7 k-mesh, spin-polarised): 71 s on 4 vCPUs (AMD EPYC).", "r²SCAN single point (14 atoms, 432 k-points, spin-polarised): 27 s on 16 vCPUs (AMD EPYC).", "Together these used 20 vCPU-minutes."]}}